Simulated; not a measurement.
{"formula": "BaI2·2H2O", "space_group": "C2/c", "property": "large polarons", "method": {"name": "r²SCAN, by Fröhlich's model and Feynman's solution of it, from the band masses, the Born charges and the vibrations at Γ", "program": "dft", "known_error": "In our tests on six simple semiconductors and halides, the electrons' coupling lay within 20% of the value that follows from measurements in five (listed by Devreese, arXiv:cond-mat/0004497) and was half of it in CuCl (whose measured phonon we took from memory), and holes, edges of d or f bands and compounds of Pb, Bi or Po weren't tested."}, "notes": ["Spin–orbit coupling is left out. Where an edge is made of the levels of I, other than s levels, it can change that carrier's mass severalfold, and the other values change with the mass.", "Masses are in electron masses, at the polar phonons' energy from each band edge, and α is the Fröhlich coupling. The model leaves out short-range forces, which can trap a carrier whatever its α.", "Here k is in the reciprocal vectors of the cell that is given.", "The remaining notes are on the crystal's structure and ground state.", "The gap in r²SCAN is typically 20 to 30% too narrow, by our tests.", "With spin–orbit coupling a gap in r²SCAN is usually too narrow, so it needn't be nearer the real one than the gap without."], "caution": "Some of these results are doubtful; see the notes after them.", "values": {"electron_frohlich_coupling": 3.03, "electron_polaron_binding_meV": 58, "electron_polaron_mass_m_e": 0.57, "hole_frohlich_coupling": 6.94, "hole_polaron_binding_meV": null, "hole_polaron_mass_m_e": null, "mean_longitudinal_polar_phonon_meV": 18}, "structure": {"cell": {"a": 11.163, "b": 7.622, "c": 8.667, "beta": 112.94}, "sites": [["Ba", "4e", 0, 0.0969, 0.25], ["O", "8f", 0.0061, 0.2178, 0.9424], ["H", "8f", 0.0684, 0.2913, 0.6219], ["H", "8f", 0.0811, 0.2908, 0.9543], ["I", "8f", 0.2107, 0.4804, 0.3494]], "relaxed_in": "r²SCAN", "starting_structure": "a calculated one from the Materials Project"}, "ground_state": {"method": "r²SCAN", "program": "dft", "energy_above_hull_meV_per_atom": 0, "magnetic_order": "none"}, "notes_on_the_results": {"notes": ["ε∞ is 3.42 and ε₀ is 9.39, and 1/ε∞ − 1/ε₀, as a mean over directions, is 0.184. The longitudinal polar modes that screen most lie between 9 and 77 meV. One mean stands for them only roughly.", "Electrons, at Γ: the conductivity mass is 0.30, and α uses ⟨√m⟩² = 0.30. Summed over the polar modes, α is 3.03, and with a mean phonon of 18 meV the length √(ħ/2mω) is 26.3 Å. The polaron is bound by 57.6 meV, and its mass is 0.57.", "Holes, at a point near k = (0.67, 0, 0): the conductivity mass is 1.1, and α uses ⟨√m⟩² = 1.6. Summed over the polar modes, α is 6.94, and with a mean phonon of 18 meV the length √(ħ/2mω) is 11.4 Å. The polaron is bound by 144 meV, and its mass is 190. With the band's anisotropy, the coupling is taken to add to the polaron's mass as α = 10.89 would in a round band. By direction and band, the masses run from about 0.42 to 12 or more, so one mass stands for them only roughly. The polaron's binding and mass count as no value, since so strongly coupled a carrier may well trap itself and hop, which a large polaron's model doesn't describe. At Γ the valence bands are within 0.03 eV of this edge, which a parabola with that conductivity mass wouldn't be, so the holes' values are rough."]}, "run_times": {"this_property": ["r²SCAN DFPT Γ-point phonons, permittivity and Born charges with their ground state (18 atoms, 30 k-points, further k-points of its own for the field's response): 36 s on 16 vCPUs (AMD EPYC).", "r²SCAN single point with band energies, 2 runs (18 atoms, 30 k-points): 14 s (bands at 105 k-points) and 20 s (bands at 196 k-points) on 16 vCPUs (AMD EPYC).", "r²SCAN single point with band energies, 2 runs (18 atoms, 30 k-points, bands at 15 k-points): 11 to 12 s each on 4 vCPUs (AMD EPYC).", "Together these used 20 vCPU-minutes."]}}